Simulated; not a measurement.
{"material": "amorphous Sn₄₅In₃₅Zr₁₄Ge₆ oxide", "nominal_atomic_percent": {"Ge": 2.12, "In": 12.39, "O": 64.6, "Sn": 15.93, "Zr": 4.96}, "how_its_cells_were_made": "The learned potential PET-MAD-S 1.6 cooled 6 melts of about 98 atoms (starting temperature 3300 to 3800 K) at 72 to 84 K/ps, with its pressure corrected to DFT's, to 45% of their starting temperature, and then to 300 K in a few ps. VASP, in r²SCAN+rVV10 without spin, then relaxed each glass's atoms and volume at 0 K. Springs kept the hot anions from pairing. So fast a quench leaves more disorder than a real glass has, and the composition may really crystallise or unmix.", "cell": "Number 2 of 6. One cell's values scatter about the glass's.", "atoms_in_the_cell": {"Ge": 2, "In": 12, "O": 64, "Sn": 16, "Zr": 5}, "structure": {"method": "A learned potential's quench, last relaxed in r²SCAN+rVV10 by our DFT code.", "cubic_cell_side_angstrom": 10.777, "positions_angstrom": {"Ge": [[6.98, 9.09, 4.51], [10.57, 9.15, 6.0]], "In": [[1.84, 10.12, 9.04], [4.56, 7.56, 7.74], [8.85, 3.49, 7.55], [7.49, 9.93, 7.89], [10.23, 1.34, 5.73], [8.42, 6.05, 3.6], [4.71, 9.26, 10.42], [6.96, 6.76, 9.68], [4.76, 4.62, 7.39], [2.33, 3.1, 5.31], [2.8, 5.13, 2.31], [0.62, 7.86, 2.71]], "O": [[3.32, 2.74, 9.71], [6.17, 0.75, 7.21], [2.85, 0.06, 0.14], [7.69, 8.04, 3.25], [9.62, 4.13, 0.67], [5.89, 8.77, 8.74], [3.95, 8.55, 1.56], [3.6, 5.89, 8.56], [0.27, 7.31, 9.9], [9.65, 8.93, 1.54], [5.37, 8.63, 3.92], [0.19, 1.48, 1.15], [10.38, 6.24, 3.49], [5.84, 3.6, 5.97], [5.09, 0.37, 2.14], [0.99, 1.83, 9.54], [7.09, 6.02, 5.16], [8.74, 3.88, 3.04], [8.84, 5.36, 8.53], [5.66, 3.25, 8.77], [6.21, 2.82, 3.64], [1.59, 1.18, 5.51], [9.34, 5.11, 5.99], [3.0, 8.38, 9.38], [10.74, 10.15, 9.79], [4.4, 6.34, 3.14], [6.49, 2.49, 0.8], [2.82, 9.46, 4.1], [7.25, 0.03, 4.42], [10.19, 1.45, 3.64], [3.68, 3.84, 3.89], [1.66, 6.63, 1.34], [9.5, 10.37, 6.73], [10.47, 9.4, 4.24], [3.6, 5.23, 0.33], [4.44, 6.04, 5.75], [1.08, 4.86, 9.51], [5.43, 0.48, 9.99], [3.32, 0.21, 7.84], [8.68, 2.47, 9.34], [6.69, 5.47, 2.47], [8.64, 0.88, 1.35], [1.69, 4.78, 6.61], [0.01, 2.75, 7.2], [7.4, 8.55, 6.14], [1.34, 9.51, 6.8], [1.43, 3.69, 1.62], [3.96, 8.78, 6.26], [8.33, 2.23, 6.0], [1.87, 6.82, 4.36], [1.19, 9.72, 2.0], [8.23, 10.45, 9.86], [6.35, 6.18, 7.76], [4.41, 1.14, 5.01], [4.0, 2.97, 1.37], [10.21, 7.44, 6.23], [3.34, 2.9, 7.2], [8.51, 8.06, 8.55], [5.39, 7.16, 0.12], [0.68, 3.9, 4.27], [8.64, 6.83, 0.22], [6.69, 4.85, 10.61], [2.58, 1.31, 2.65], [6.57, 9.28, 0.96]], "Sn": [[10.03, 5.57, 10.13], [6.75, 0.46, 0.78], [3.12, 10.19, 2.2], [6.49, 1.67, 5.4], [2.96, 10.54, 5.84], [4.46, 2.02, 3.08], [7.69, 3.97, 1.32], [10.56, 3.18, 2.59], [1.61, 3.36, 8.27], [9.8, 1.16, 10.2], [4.7, 1.52, 8.43], [9.45, 8.66, 10.32], [0.41, 5.67, 5.33], [10.2, 10.66, 2.42], [4.96, 3.81, 10.6], [3.7, 7.62, 4.62]], "Zr": [[2.35, 6.53, 10.15], [8.22, 6.65, 6.85], [5.85, 7.62, 2.01], [5.61, 4.88, 4.35], [2.22, 2.01, 0.57]]}}, "density": {"method": "The volume that VASP's r²SCAN+rVV10 gave after the learned potential's quench.", "known_error": "It was 4% from the measured density (root mean square) in 45 oxide glasses and dense films.", "g_per_cm3": 6.5}, "thermal_conductivity": {"method": "Calculated by the harmonic theory of Allen and Feldman, in r²SCAN+rVV10 without spin, by our plane-wave PAW DFT code. That relaxed the cell's atoms again at its volume, to 0.003 eV/Å, and found its force constants by perturbation theory, at 500 eV and Γ. They were interpolated to 4×4×4 wavevectors, with the long-ranged forces of the Born charges. A mode's diffusivity sums its couplings to the others by the heat flux, and we gave that sum's delta function a Gaussian's standard deviation of 1.1 meV, which is four spacings of the lower half of the modes. The modes have Bose–Einstein statistics, and the structure is frozen at every temperature. Anharmonicity, the long free paths of sound waves, any electrons' heat and a film's interfaces are left out.", "known_error": "It usually reads low, and it failed its check on films. For about 55 bulk oxide glasses at room temperature, it gave a median 0.8 of the measured value, and 0.65 to 1.1 for eight in ten. About a quarter of those were measured as diffusivities, which we multiplied by our own heat capacities. For 19 oxide and nitride films the median was 0.8 too, but that range was 0.5 to 1.6, and it predicted the changes between one laboratory's films no better than assuming none. In–Zn and In–Ga–Zn oxides read 0.45 to 0.75, and no oxide of Hf or Zr could be checked. Other temperatures are nearly unchecked, and the cold values can be much lower still, as Si₃N₄'s was at 100 K.", "at_300_k_w_per_m_k": 0.832, "along_x_y_and_z_at_300_k_w_per_m_k": [0.83, 0.894, 0.773], "by_temperature_w_per_m_k": {"100 K": 0.44, "150 K": 0.595, "200 K": 0.703, "250 K": 0.779, "300 K": 0.832, "400 K": 0.898, "500 K": 0.934, "600 K": 0.955}}, "dielectric_response": {"method": "Perturbation theory in r²SCAN+rVV10 by our DFT code, on a shifted 2×2×2 mesh, with the ions' part from the harmonic modes at Γ. One soft mode can dominate that part in a cell.", "known_error": "These weren't themselves checked against measurements. In 356 oxide cells both constants were a median 2% above those of a method in VASP, whose static constant erred by about 25% against measured oxides. That one was 1.6 to 1.8 times too high for five of nine films with much La or Zr, and only 0.4 to 0.6 of the four highest measured constants, those of Nb₂O₅, SrTa₂O₆, LaLuO₃ and a bismuth borate.", "electronic_dielectric_constant": 4.36, "static_dielectric_constant": 16.9, "mean_born_charges_e": {"Ge": 3.43, "In": 3.37, "O": -2.17, "Sn": 4.15, "Zr": 5.03}}, "run_times": ["r²SCAN+rVV10 relaxation, perturbation theory with a field and Allen–Feldman sums in our DFT code (99 atoms): 624 s on 16 vCPUs (AMD EPYC)."]}